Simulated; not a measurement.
{"formula": "SrOsO3", "space_group": "Pnma", "property": "electric field gradients and quadrupole couplings", "method": {"name": "r²SCAN", "program": "dft", "known_error": "In our tests on 74 crystals, none a known magnet or with a U, 83 quadrupole couplings lay typically 10% from the measured ones, but small ones can be far off, and in four salts with nearly degenerate d orbitals Fe's Mössbauer splittings were mostly 1.6 to 3 times too large."}, "notes": ["Spin–orbit coupling is left out, which can move the gradients at and beside Os. In our tests it moved some heavy elements' by next to nothing, and Bi's in Bi₂Se₃ by over half.", "The gradients are those of the magnetic state, whose order, uneven filling of the orbitals or slight distortion can give a site a gradient or an asymmetry that the structure's symmetry forbids.", "The remaining notes are on the crystal's structure and ground state.", "A real form can lie above another if it is made at high pressure or temperature. DFT can also misrank two forms, as r²SCAN puts rutile above anatase, and hcp Co above bcc.", "Without a U, r²SCAN can turn an insulating oxide or halide with moments into a metal.", "The magnetic orders were compared without spin–orbit coupling, which is strong on Os, and can change which is lowest.", "r²SCAN can give a metal moments that are too large, or that the real one lacks, and can choose the wrong order."], "caution": "Some of these results are doubtful; see the notes after them.", "structure": {"cell": {"a": 5.563, "b": 7.905, "c": 5.608}, "sites": [["Sr", "4c", 0.0263, 0.25, 0.4964], ["Os", "4a", 0, 0, 0], ["O", "4c", 0.4957, 0.25, 0.5606], ["O", "8d", 0.2176, 0.5312, 0.7179]], "relaxed_in": "r²SCAN", "starting_structure": "a calculated one from the Materials Project"}, "values": {"sites": null}, "ground_state": {"method": "r²SCAN", "program": "dft", "energy_above_hull_meV_per_atom": 70, "magnetic_order": "ferromagnetic"}, "notes_on_the_results": {"notes": ["The gradients are for atoms at rest. Vzz is the tensor's principal value of largest size, in 10²¹ V/m², and η its asymmetry. C_Q is the size of eQVzz/h, for ¹⁸⁹Os, which has spin 3/2 and Q = +860 mb (Stone, IAEA, INDC(NDS)-0833, 2021). A site's number counts its element's sites in the structure's order. None is given as a value, since a gradient at Os didn't settle.", "The gradient at Os didn't settle, since its Vzz of about −1.72 changes by 0.82 on a coarser mesh of k-points.", "Vzz at other sites: Sr −4.05 (with η = 0.95, so of unsure sign), O1 +10.2, O2 +10.2.", "At another element's site that isn't called unsure, a coarser mesh of k-points may change the gradient by up to a quarter, or by 0.04 × 10²¹ V/m² where it is small.", "The remaining notes are on the crystal's structure and ground state.", "Another structure of this formula, one from Alexandria in space group C2/m, lies 68 meV per atom below the crystal.", "Spin–orbit coupling takes the ground state's density of states at the Fermi level from 0.22 to 0.30 per eV per atom.", "By the formula's charges, its Os has four 5d electrons, and in an octahedron spin–orbit coupling usually leaves such an ion with no moment (J = 0). So the real crystal may well have no moments on Os, and no order of them. In our tests K₂OsBr₆ and Ba₂YIrO₆ kept their moments even with the coupling, though both are really non-magnetic (Warzanowski et al., doi:10.1103/PhysRevB.108.125120, 2023; and Hammerath et al., arXiv:1707.06027, 2017)."]}, "run_times": {"this_property": ["r²SCAN single point with electric field gradients, 2 runs (20 atoms, spin-polarised, 800 eV cutoff): 65 s (350 k-points) and 2.4 min (768 k-points) on 16 vCPUs (AMD EPYC)."]}}